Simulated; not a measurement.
{"formula": "CaAg4In8", "space_group": "I4/mmm", "property": "electric field gradients and quadrupole couplings", "method": {"name": "r²SCAN", "program": "dft", "known_error": "In our tests on 74 crystals, 83 quadrupole couplings of various elements lay typically 10% from the measured ones, and within 25% four times in five, though small ones can be far off."}, "notes": ["The gradients are for atoms at rest. Vzz is the tensor's principal value of largest size. A coupling is the size of eQVzz/h, for the isotope's tabulated quadrupole moment Q (Stone, IAEA, INDC(NDS)-0833, 2021). A site's number counts its element's sites in the structure's order.", "Spin–orbit coupling is left out, which can move the gradients at and beside In. In our tests it moved some heavy elements' by next to nothing, and Bi's in Bi₂Se₃ by over half."], "caution": "Some of these results are doubtful; see the notes after them.", "values": {"sites": {"Ca": {"Vzz_1e21_V_per_m2": 0.07, "asymmetry": 0.0, "isotope": "43Ca", "quadrupole_coupling_size_MHz": 0.069, "highest_NQR_line_MHz": 0.015}, "Ag": {"Vzz_1e21_V_per_m2": -1.61, "asymmetry": 0.04}, "In1": {"Vzz_1e21_V_per_m2": 6.54, "asymmetry": 0.48, "Vzz_axis": "along c", "isotope": "115In", "quadrupole_coupling_size_MHz": 122, "highest_NQR_line_MHz": 20.0}, "In2": {"Vzz_1e21_V_per_m2": 5.96, "asymmetry": 0.01, "Vzz_axis": "at right angles to c", "isotope": "115In", "quadrupole_coupling_size_MHz": 111, "highest_NQR_line_MHz": 18.6}}}, "structure": {"cell": {"a": 10.023, "c": 5.873}, "sites": [["Ca", "2a", 0, 0, 0], ["Ag", "8f", 0.25, 0.25, 0.25], ["In", "8i", 0.3452, 0, 0], ["In", "8j", 0.2848, 0.5, 0]], "relaxed_in": "r²SCAN", "starting_structure": "a calculated one from the Alexandria database"}, "ground_state": {"method": "r²SCAN", "program": "dft", "energy_above_hull_meV_per_atom": 45, "magnetic_order": "none"}, "notes_on_the_results": {"notes": ["By Löwdin's projections, In1's p orbital along the axis of Vzz holds 0.60 electrons, and the two across it 0.75 each on average; In2's p orbital along the axis of Vzz holds 0.64 electrons, and the two across it 0.80 each on average. These counts move charge from anions to cations, so they compare only between sites with like neighbours, and to about 0.03 electron. In our tests an imbalance of under 0.2 electron followed the gradient poorly.", "At Ca and Ag, a coarser mesh of k-points may change the gradient by up to a quarter, or by 0.04 × 10²¹ V/m² where it is small."]}, "run_times": {"this_property": ["r²SCAN single point with electric field gradients (13 atoms, 768 k-points): 11 s on 16 vCPUs (AMD EPYC).", "r²SCAN single point with electric field gradients (13 atoms, 320 k-points): 23 s on 4 vCPUs (AMD EPYC).", "r²SCAN single point (13 atoms, 320 k-points): 32 s on 4 vCPUs (AMD EPYC).", "Together these used 6.6 vCPU-minutes."]}}